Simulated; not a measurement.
{"formula": "Ta4Ru2N", "space_group": "Fd-3m", "property": "relaxed structure and formation energy", "method": {"name": "r²SCAN", "program": "our DFT code", "known_error": "On alloys and other crystals with few anions or none in our tests, it missed measured formation enthalpies by 0.05 eV per atom and volumes by 1.5% on average. Its competing phases and elements may have used any of our builds. Put on one zero, their energies agreed within 0.13 meV per atom in nine of ten, but about one magnetic run in fifty ended in another state."}, "notes": ["A learned potential took the relaxation's first steps, and DFT finished it. No distortion of lower symmetry was looked for, except any that an order of spins or orbitals brings, so the crystal may be unstable against one.", "The values with spin–orbit coupling rest on a further run, with no atom moved. All the others leave it out. In our tests on six compounds, our DFT code and VASP differed by 0.01 eV per atom on average in the coupling's effect on the formation energy.", "The hull is built from a list of measured and predicted phases of these elements, in the same method. Most of those were relaxed by a learned potential and then loosely by DFT, which in a few left the potential's cell as it was.", "In our tests the cohesive energies of 22 transition metals missed by 0.4 eV per atom on average, and a compound carries its elements' errors in proportion.", "The states at the Fermi level are averaged over about 0.1 eV.", "A label such as Ta1 counts that element's sites, in the structure's order.", "The formation energy is relative to bcc Ta, hcp Ru and N₂ molecules.", "Our list of phases has no other structure of this formula, so none was compared."], "values": {"formation_energy_eV_per_atom": -0.649, "energy_above_hull_meV_per_atom": 40, "cohesive_energy_eV_per_atom": 7.68, "band_gap_eV": 0.0, "states_at_fermi_level_per_eV_per_atom": 0.28, "unenhanced_sommerfeld_coefficient_mJ_per_K2_per_mol_of_atoms": 0.65, "density_g_per_cm3": 15.0, "volume_Å3_per_atom": 14.86, "magnetic_order": "none", "formation_energy_with_spin_orbit_eV_per_atom": -0.66, "band_gap_with_spin_orbit_eV": 0.0, "states_at_fermi_level_with_spin_orbit_per_eV_per_atom": 0.28, "dimensions_of_bonding": 3, "is_polar": false, "nearest_neighbours_Å": {"Ta–N": 2.21, "Ta–Ru": 2.62}, "neighbours": {"Ta1": "6 Ru at 2.62 Å and 6 Ta at 3.08 Å [icosahedron]", "Ta2": "2 N at 2.21 Å (143° apart), 4 Ru (2 at 2.68 and 2 at 3.07 Å) and 10 Ta (6 at 3.08 and 4 at 3.16 Å)", "Ru": "9 Ta (3 at 2.62, 3 at 2.68 and 3 at 3.07 Å) and 3 Ru at 3.05 Å", "N": "6 Ta at 2.21 Å [NTa₆ octahedron]"}, "lowest_mixture_of_other_formulas": [{"formula": "TaRu", "space_group": "P2/m", "share_of_atoms": 0.571, "formation_energy_eV_per_atom": -0.429, "structure_is_from": "our own calculations"}, {"formula": "Ta2N", "space_group": "P-31m", "share_of_atoms": 0.429, "formation_energy_eV_per_atom": -1.035, "structure_is_from": "the Materials Project"}], "energy_above_that_mixture_meV_per_atom": 40}, "structure": {"origin_choice": 2, "cell": {"a": 11.852}, "sites": [["Ta", "16c", 0, 0, 0], ["Ta", "48f", 0.441, 0.125, 0.125], ["Ru", "32e", 0.2161, 0.2161, 0.2161], ["N", "16d", 0.5, 0.5, 0.5]], "relaxed_in": "r²SCAN", "before_relaxation": {"source": "a guess, made by putting other elements into another crystal's structure, and relaxing or resizing it with learned potentials", "space_group": "Fd-3m", "origin_choice": 2, "cell": {"a": 11.833}, "sites": [["Ta", "16c", 0, 0, 0], ["Ta", "48f", 0.4428, 0.125, 0.125], ["Ru", "32e", 0.2065, 0.2065, 0.2065], ["N", "16d", 0.5, 0.5, 0.5]]}}, "notes_on_the_results": {"notes": ["No lower state came from starting with parallel spins. The first, coarse run had moments, which died in the relaxation."]}, "run_times": {"relaxation_and_ground_state": ["The learned potential PET-MAD, first guess at the structure, which DFT may not use (28 atoms): 10 s on 4 vCPUs (AMD EPYC).", "Our DFT code, r²SCAN single point, 2 runs (28 atoms): 18 s (5×5×5 k-mesh, light settings) and 26 s (3×3×3 k-mesh, spin-polarised) on 4 vCPUs (Intel Xeon).", "Our DFT code, r²SCAN single point, 3 runs (28 atoms): from 14 s (5×5×5 k-mesh, spin-polarised, light settings) to 18 s (6×6×6 k-mesh) on 16 vCPUs (Intel Xeon), summing to 48 s.", "Our DFT code, r²SCAN relaxation, 2 runs (28 atoms, 5×5×5 k-mesh, spin-polarised, 8 steps): 38 s each on 16 vCPUs (Intel Xeon).", "Our DFT code, r²SCAN single point with band energies (28 atoms, 5×5×5 k-mesh, bands at 29 k-points): 8 s on 16 vCPUs (AMD EPYC).", "Our DFT code, r²SCAN single point with density of states (28 atoms, 4×4×4 k-mesh, 8×8×8 k-mesh for the density of states): 21 s on 16 vCPUs (Intel Xeon).", "Our DFT code, r²SCAN+SOC single point with density of states (28 atoms, 4×4×4 k-mesh, 8×8×8 k-mesh for the density of states): 22 s on 16 vCPUs (AMD EPYC).", "Together these used 50 vCPU-minutes."]}}